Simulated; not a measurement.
{"formula": "Tl2In2SnCl6", "space_group": "C2/m", "property": "Mössbauer parameters", "of": {"nucleus": "119Sn"}, "method": {"name": "r²SCAN+rVV10", "program": "dft", "known_error": "In our tests its isomer shifts missed 27 measured ones by 0.12 mm/s on average, and its splittings were typically a quarter off, and too large for tin(II)."}, "notes": ["The parameters are for atoms at rest. Velocities are for the γ ray of 23.87 keV. The splitting has the sign of eQVzz, for the excited level's tabulated quadrupole moment Q of −132 mb (Stone, IAEA, INDC(NDS)-0833, 2021).", "The isomer shift is against CaSnO₃ or SnO₂, from the density at the nucleus by a straight line that is fitted to the measured shifts of 27 sites. How well it ranks similar crystals hasn't been tested.", "Spin–orbit coupling is left out, which can move the gradients at and beside Tl, In and Sn. In our tests it moved some heavy elements' by next to nothing, and Bi's in Bi₂Se₃ by over half.", "The remaining notes are on the crystal's structure and ground state.", "Without spin–orbit coupling, the gap in r²SCAN+rVV10 of a halide of Tl or Pb is typically about 10% too narrow."], "values": {"sites": {"Sn": {"isomer_shift_mm_per_s": 4.38, "quadrupole_splitting_mm_per_s": -0.11, "Vzz_1e21_V_per_m2": 1.31, "asymmetry": 0.38, "Vzz_axis": "at 52° to its shortest bond (to Cl)"}}}, "structure": {"cell": {"a": 8.128, "b": 11.934, "c": 7.615, "beta": 103.86}, "sites": [["Tl", "4g", 0, 0.1968, 0], ["In", "4h", 0, 0.3591, 0.5], ["Sn", "2c", 0, 0, 0.5], ["Cl", "4i", 0.1832, 0, 0.2227], ["Cl", "8j", 0.2084, 0.1704, 0.6997]], "relaxed_in": "r²SCAN+rVV10", "starting_structure": "a calculated one from the Alexandria database"}, "ground_state": {"method": "r²SCAN+rVV10", "program": "dft", "energy_above_hull_meV_per_atom": 110, "magnetic_order": "none"}, "notes_on_the_results": {"notes": ["By Löwdin's projections, Sn's valence shell holds 1.95 s and 1.30 p electrons, of which the p orbital along the axis of Vzz holds 0.42 electrons, and the two across it 0.44 each on average. These counts move charge from anions to cations, so they compare only between sites with like neighbours, and to about 0.03 electron. In our tests an imbalance of under 0.2 electron followed the gradient poorly. In a few test crystals an s electron was worth about +3.6 mm/s of shift, and a p electron −0.4."]}, "run_times": {"this_property": ["r²SCAN+rVV10 single point with electric field gradients (11 atoms, 5×5×5 k-mesh): 11 s on 16 vCPUs (Intel Xeon).", "r²SCAN+rVV10 single point (11 atoms, 5×5×5 k-mesh): 19 s on 16 vCPUs (Intel Xeon).", "Together these used 8.0 vCPU-minutes."]}}